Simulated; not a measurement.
{"formula": "RaCe2Mn2O7", "space_group": "I4/mmm", "property": "plasma frequency and Fermi velocity", "method": {"name": "r²SCAN+U (U = 1 eV on Ce and 1.7 eV on Mn)", "program": "The DFT code and BoltzTraP2 26.3.1", "known_error": "In our tests on 28 metals, its plasma frequencies missed the measured ones by 13% in the median and were mostly too high, most of all in the magnets Fe and FeSn, at 1.7 and 2.6 times the measured."}, "notes": ["BoltzTraP2 interpolated the bands from 4255 irreducible k-points. The sums over the Fermi surface are at 300 K, without spin–orbit coupling, averaged over magnetic domains. The plasma frequency is Drude's, unscreened. All electrons are taken to have one mean free path λ, which isn't calculated. Correlations that make electrons heavier are left out.", "These figures depend on the U, and this method can leave a real Mott insulator metallic.", "These are the figures of the magnetic order that is given, and can change much with that order.", "Where Ce's 4f states lie at the Fermi level, their correlation can make the real velocity and plasma frequency far lower.", "The remaining notes are on the crystal's structure and ground state.", "Nearly all the compounds of Ra from which the hull is built are copies of like elements' compounds, so a missing competing phase is likelier than usual.", "r²SCAN+U can choose the wrong magnetic order, or give one to a crystal that really has none."], "caution": "The crystal's structure or ground state is in some doubt; see the notes after the results.", "structure": {"cell": {"a": 3.971, "c": 20.673}, "sites": [["Ra", "2a", 0, 0, 0], ["Ce", "4e", 0, 0, 0.1826], ["Mn", "4e", 0, 0, 0.3993], ["O", "2b", 0, 0, 0.5], ["O", "4e", 0, 0, 0.291], ["O", "8g", 0, 0.5, 0.1106]], "relaxed_in": "r²SCAN+U (U = 1 eV on Ce and 1.7 eV on Mn)", "starting_structure": "a guess, made by putting other elements into another crystal's structure, with its cell estimated from like compounds, by learned potentials and a fit to DFT's volumes"}, "values": {"plasma_frequency_eV": 1.55, "rms_fermi_velocity_1e5_m_per_s": 2.38, "resistivity_times_mean_free_path_1e-16_ohm_m2": 61.8, "lowest_plasma_frequency_eV": 0.6, "highest_plasma_frequency_eV": 1.85, "resistivity_times_mean_free_path_along_best_axis_1e-16_ohm_m2": 47.2, "resistivity_times_mean_free_path_along_worst_axis_1e-16_ohm_m2": 162, "spin_polarisation_of_current_percent": 100}, "ground_state": {"method": "r²SCAN+U", "program": "dft", "energy_above_hull_meV_per_atom": 67, "magnetic_order": "ferromagnetic", "kind_of_order_is_decided_in_this_method": false}, "notes_on_the_results": {"notes": ["The plasma frequency is 1.85 eV in the ab plane and 0.60 along c, with a root mean square of 1.55.", "The resistivity times λ is 47.2 × 10⁻¹⁶ Ω m² in the ab plane and 162 along c, with a harmonic mean of 61.8.", "The mean plasma frequency is 1.55 eV for the majority spin and 0.00 eV for the minority spin, which add in squares. In these sums the two spins have 0.22 and 0.00 states per eV and atom. With one relaxation time, the current's spin polarisation is 100%, in favour of the majority spin.", "The remaining notes are on the crystal's structure and ground state.", "The search of magnetic orders also led to another form, with space group C2 and 13.90 Å³ per atom, which is 15 meV per atom lower, and which the energy above the hull doesn't count.", "An order of the f orbitals shifts atoms by up to 0.07 Å, which is averaged out in the structure that is given.", "The crystal comes out as a metal with its U, which suits insulators: a U favours moments, and an order of charges or orbitals that would open a gap can be missed."]}, "run_times": {"this_property": ["r²SCAN+U single point with band energies, 17 runs (12 atoms, 540 k-points, spin-polarised): from 2.7 min (bands at 320 k-points) to 6.1 min (bands at 608 k-points) on 16 vCPUs (Intel Xeon), summing to 69 min.", "BoltzTraP2, band interpolation and Boltzmann transport, 4 runs (12 atoms, 5 bands): from 5 s (110 irreducible k-points) to 23 s (1,734 irreducible k-points) on 4 vCPUs (AMD EPYC), summing to 39 s.", "BoltzTraP2, band interpolation and Boltzmann transport (12 atoms, 5 bands, 4,255 irreducible k-points): 56 s on 32 vCPUs (Intel Xeon).", "Together these used 19 vCPU-hours."]}}